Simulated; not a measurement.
{"formula": "Rb4LaCe3S8", "space_group": "R-3m", "property": "Bader charges", "method": {"name": "r²SCAN+rVV10, with Bader's analysis of the density", "program": "our DFT code", "known_error": "In our tests on over 100 crystals, our DFT code's and VASP's mean charges of an element differed by 0.01 e in the median, and by about 0.3 e at most, in perchlorates, where our DFT code's match a calculation with all the electrons."}, "notes": ["A Bader charge is not an oxidation state: in a salt it's usually smaller, and in an alloy it also counts how the atoms share the space.", "Our own script averages the atoms' charges, and gives any maximum of the density on a bond between two like atoms of a non-metal or metalloid to those atoms.", "The remaining notes are on the crystal's structure and ground state.", "r²SCAN leaves the 4f electron of trivalent Ce at the Fermi level, which can make an insulator a metal. A partly filled 4f shell has several states in r²SCAN, and a calculation can end in one that is up to 0.1 eV per atom above the lowest.", "r²SCAN+rVV10 can choose the wrong magnetic order, or give one to a crystal that really has none."], "caution": "The crystal's structure or ground state is in some doubt; see the notes after the results.", "structure": {"cell": {"a": 8.512, "c": 22.786}, "sites": [["Rb", "3a", 0, 0, 0], ["Rb", "9e", 0.5, 0, 0], ["La", "3b", 0, 0, 0.5], ["Ce", "9d", 0.5, 0, 0.5], ["S", "6c", 0, 0, 0.233], ["S", "18h", 0.1654, 0.8346, 0.1]], "relaxed_in": "r²SCAN+rVV10", "starting_structure": "a calculated one from the Alexandria database"}, "values": {"mean_charges_e": {"Rb": 0.8, "La": 1.92, "Ce": 1.89, "S": -1.35}, "mean_basin_volumes_Å3": {"Rb": 28.3, "La": 21.5, "Ce": 20.8, "S": 34.9}}, "ground_state": {"method": "r²SCAN+rVV10", "program": "our DFT code", "energy_above_hull_meV_per_atom": 0, "magnetic_order": "ferromagnetic", "kind_of_order_is_decided_in_this_method": false}, "notes_on_the_results": {"notes": ["The remaining notes are on the crystal's structure and ground state.", "The magnetic order is undecided, since the lowest states are too close to rank with confidence.", "Beside the open 4f shell of trivalent Ce, the gap in r²SCAN+rVV10 usually opens at the 4f levels, and one of this size was typically a third of HSE06's in our tests."]}, "run_times": {"this_property": ["Our DFT code, r²SCAN+rVV10 single point with Bader charges (16 atoms, 108 k-points, spin-polarised): 71 s on 16 vCPUs (Intel Xeon)."]}}